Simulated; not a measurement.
{"material": "amorphous SiO₂/largely crystalline HfO₂ with an oxide layer of 75% Po and 25% Ta", "family": "dipole layers between amorphous silica and largely crystalline hafnia", "design": {"dopant": "Po", "codopant": "Ta", "share": 25}, "added_cations_1e14_per_cm2": {"Po": 5.44, "Ta": 1.81}, "method": "Learned potentials made this structure. NEP89 quenched the two films, and PET-MAD relaxed them, and then, with every mass set to 25 u, melted the middle of the stack at 5000 K, held it at 3200 K for 4.5 ps, cooled it to 1400 K in 9 ps and then to 100 K, and relaxed it. r²SCAN at 500 eV (PAW, Γ point, dipole correction) then relaxed it for up to 12 steps, towards 0.12 eV/Å. Atoms tagged 0 stayed where the potentials put them, and those tagged 2 moved as one body. The undoped stacks' and crystalline oxides' values were calculated beforehand in the DFT code, with the same PAW files. A threshold shift is the vacuum step of a blank, which is the same stack with a layer of HfO₂, less this stack's.", "check_against_measurements": "This method missed its check: for six elements, differences between mean shifts were 0.32 V off, where 0.25 was allowed and predicting no change gives 0.44. That supports a large change's direction, and not its size. The other quantities are unchecked. No measured shift was compared for Po.", "limits": "There is no silicon channel, gate metal or fixed charge, and the layer was put at the interface by hand. The potentials have no explicit long-range electrostatics. PET-MAD's energies favour large dipoles more than r²SCAN's do, so it probably exaggerates differences between layers. The slab's free faces can set its gap. The melt's height is fixed by an assumed volume for each oxide, which the added thickness mostly repeats.", "note": "This is one small glass. Its step scatters from glass to glass by 0.6 to 1.2 V, depending on the layer, so only the mean of many is a prediction. A state's shares are as the DFT code divides it among the atoms, and another division would give other shares.", "zero_of_the_shifts": "The blank only adds HfO₂ to HfO₂, which should shift nothing, yet its vacuum step lies 0.26 ± 0.05 V from that of the stack with no layer, for an unknown cause. So the zero of these shifts is unsure by about that much, and those from the blank were mostly more negative than the measured ones.", "threshold_shift_of_all_cells_V": {"mean": -0.857, "standard_error": 0.063, "cells": 126, "mean_from_the_stack_with_no_layer": -0.587}, "r2SCAN": {"vacuum_step_hafnia_less_silica_eV": -0.274, "slab_gap_eV": 2.598, "highest_filled_state_shares": {"O": 0.84, "Si": 0.0, "Hf": 0.05, "Po": 0.12, "Ta": 0.0}, "lowest_empty_state_shares": {"O": 0.47, "Si": 0.04, "Hf": 0.0, "Po": 0.38, "Ta": 0.1}, "threshold_shift_V": -1.551, "largest_force_left_eV_per_angstrom": 0.224, "dopants": {"Po": {"effective_coordination_number": 4.66, "oxygen_bond_angstrom": 2.157, "share_of_its_oxygens_on_Si": 0.19, "share_of_its_oxygens_on_Hf": 0.78}, "Ta": {"effective_coordination_number": 4.88, "oxygen_bond_angstrom": 1.92, "share_of_its_oxygens_on_Si": 0.5, "share_of_its_oxygens_on_Hf": 0.3}}, "Si_O_Si_bridges": 42, "oxygens_on_one_Si": 12, "O_O_bonds": 0}, "structure_from_the_learned_potentials": {"cell_angstrom": [10.5, 10.5, 30.0], "elements": "O Si O O O O O O Si Si O O O Si O O O Si O O Si O O O Si Si O Si Si Si Si O O O O O O Si Si O Si O Si O O O O O Si Si O O O Si O O O Si O O Si O Si O O Si Si O O O O O Hf O O O Hf O O O O O O O O O Hf O Hf O O O O O O O Hf O O O O O Hf O Hf O O O Hf O Hf Hf Hf O O O Hf O Hf Hf O O O Hf Hf O Hf O Hf O O Hf O O O Hf O Hf Hf Hf O Hf O O O O O O O O Po O O Po O Po O Ta O Po O Po O O O Po Ta O O", "tags": "1100001100011111010100011011000110001000100101011100010010010101011010002121112222112222121221221112211112122222121211112112212221221111121221111111111111111111111111111", "positions_angstrom": [[10.173, 1.852, 15.037], [0.692, 1.219, 9.508], [7.84, 9.416, 5.944], [8.157, 5.403, 7.733], [1.144, 0.239, 6.191], [3.814, 4.537, 5.931], [4.905, 9.708, 10.832], [7.38, 9.069, 10.528], [5.002, 1.686, 6.466], [2.759, 5.348, 6.894], [5.724, 2.92, 5.72], [3.112, 1.705, 11.327], [6.66, 0.974, 10.028], [1.973, 0.717, 11.867], [0.775, 5.726, 11.709], [6.165, 6.562, 12.725], [7.448, 3.324, 9.242], [7.765, 3.775, 13.434], [1.737, 1.59, 8.313], [2.744, 9.983, 12.551], [8.158, 5.497, 6.106], [0.932, 2.723, 5.993], [3.029, 6.828, 6.312], [9.499, 4.912, 10.013], [8.422, 7.956, 11.1], [9.995, 9.21, 8.996], [9.818, 8.386, 10.371], [0.094, 2.599, 13.69], [6.322, 9.556, 6.51], [4.019, 7.942, 6.928], [8.679, 4.283, 8.784], [5.321, 5.68, 10.293], [9.326, 3.389, 13.046], [1.177, 5.092, 6.793], [6.14, 9.698, 8.128], [0.122, 8.522, 5.948], [0.842, 1.419, 12.795], [4.744, 5.787, 8.79], [5.435, 4.437, 6.175], [9.903, 0.354, 9.046], [6.562, 5.71, 11.39], [5.652, 0.36, 5.85], [0.051, 3.935, 6.571], [7.094, 4.3, 12.003], [9.838, 3.474, 7.965], [5.036, 3.06, 10.356], [8.956, 8.503, 7.984], [1.312, 0.141, 10.53], [4.859, 6.953, 13.634], [6.142, 2.357, 9.399], [4.578, 7.365, 8.365], [5.369, 8.294, 6.096], [9.338, 4.465, 5.617], [4.395, 9.85, 12.425], [8.583, 6.984, 5.706], [2.973, 9.179, 6.838], [0.401, 2.578, 10.365], [1.333, 9.26, 6.795], [5.412, 1.902, 8.012], [2.786, 4.227, 11.409], [9.041, 8.372, 6.362], [4.614, 8.487, 13.266], [1.845, 1.586, 6.693], [8.734, 7.815, 12.671], [5.596, 4.886, 7.737], [3.947, 3.048, 11.569], [6.217, 9.93, 9.825], [3.397, 1.702, 6.284], [1.321, 6.55, 14.375], [3.217, 5.222, 8.477], [0.969, 8.95, 8.351], [6.674, 5.241, 5.476], [6.614, 7.811, 24.097], [4.488, 3.177, 13.064], [0.07, 6.072, 24.471], [4.498, 6.033, 20.716], [0.048, 0.719, 20.362], [9.474, 2.568, 20.794], [2.512, 9.568, 24.518], [5.317, 9.56, 24.467], [2.831, 4.313, 22.694], [0.111, 4.324, 22.507], [6.961, 6.987, 17.018], [8.996, 0.74, 19.065], [2.513, 6.062, 24.512], [8.087, 0.814, 22.706], [6.613, 0.811, 24.094], [7.759, 9.564, 24.524], [3.21, 6.044, 18.675], [0.118, 0.815, 22.51], [6.457, 2.312, 19.707], [0.063, 2.575, 24.461], [2.836, 0.813, 22.703], [9.364, 9.419, 20.87], [5.368, 7.805, 22.509], [8.089, 7.818, 22.713], [5.307, 8.01, 20.32], [5.978, 0.763, 15.744], [4.078, 1.005, 18.581], [5.36, 4.31, 22.501], [2.507, 2.567, 24.513], [7.65, 5.034, 14.496], [8.264, 2.814, 18.972], [1.343, 0.835, 17.181], [8.132, 7.051, 14.397], [0.119, 7.829, 22.518], [4.992, 4.873, 18.311], [8.083, 4.319, 22.701], [3.951, 6.062, 22.984], [7.754, 2.564, 24.512], [9.201, 6.068, 22.997], [1.363, 4.316, 24.091], [5.473, 4.191, 20.313], [5.366, 0.807, 22.506], [9.57, 7.814, 18.609], [5.316, 6.056, 24.463], [8.162, 9.356, 19.122], [9.882, 4.338, 18.799], [8.41, 6.024, 19.04], [0.849, 7.622, 16.039], [5.312, 2.563, 24.46], [5.323, 3.668, 15.608], [4.183, 2.658, 20.889], [1.369, 7.818, 24.101], [1.364, 0.817, 24.095], [7.176, 7.504, 19.718], [3.952, 9.564, 22.989], [7.759, 6.061, 24.522], [9.196, 2.568, 22.987], [7.711, 4.552, 17.687], [0.069, 9.576, 24.482], [3.947, 2.564, 22.983], [1.88, 6.059, 20.193], [3.43, 1.856, 15.742], [1.829, 6.716, 17.473], [5.035, 0.85, 20.269], [4.126, 9.572, 20.918], [6.609, 4.312, 24.089], [2.723, 2.079, 17.774], [9.205, 9.568, 23.001], [2.837, 7.816, 22.706], [6.166, 5.091, 16.627], [7.524, 9.718, 17.227], [9.484, 6.21, 20.803], [7.707, 6.557, 10.635], [4.971, 0.593, 13.249], [5.182, 6.693, 15.211], [1.294, 3.712, 13.886], [2.434, 4.043, 18.493], [4.402, 7.696, 18.591], [5.846, 8.626, 16.429], [1.357, 1.98, 19.487], [1.322, 9.761, 19.979], [0.47, 7.852, 20.306], [2.425, 8.899, 15.735], [1.465, 0.142, 15.307], [7.104, 2.423, 14.067], [1.909, 5.342, 13.168], [3.671, 5.997, 13.146], [0.91, 4.016, 20.117], [7.043, 8.686, 14.803], [8.078, 0.774, 15.649], [10.361, 9.466, 15.698], [7.371, 4.649, 20.141], [8.094, 2.131, 17.054], [1.031, 4.522, 10.054], [5.008, 2.053, 14.654], [6.412, 9.873, 19.914], [9.514, 6.914, 15.671]]}, "structure_after_r2SCAN": {"cell_angstrom": [10.5, 10.5, 30.0], "elements": "O Si O O O O O O Si Si O O O Si O O O Si O O Si O O O Si Si O Si Si Si Si O O O O O O Si Si O Si O Si O O O O O Si Si O O O Si O O O Si O O Si O Si O O Si Si O O O O O Hf O O O Hf O O O O O O O O O Hf O Hf O O O O O O O Hf O O O O O Hf O Hf O O O Hf O Hf Hf Hf O O O Hf O Hf Hf O O O Hf Hf O Hf O Hf O O Hf O O O Hf O Hf Hf Hf O Hf O O O O O O O O Po O O Po O Po O Ta O Po O Po O O O Po Ta O O", "tags": "1100001100011111010100011011000110001000100101011100010010010101011010002121112222112222121221221112211112122222121211112112212221221111121221111111111111111111111111111", "positions_angstrom": [[10.347, 1.837, 14.954], [0.689, 1.232, 9.513], [7.84, 9.416, 5.944], [8.157, 5.403, 7.733], [1.144, 0.239, 6.191], [3.814, 4.537, 5.931], [4.975, 9.535, 10.759], [7.524, 9.151, 10.486], [5.002, 1.686, 6.466], [2.759, 5.348, 6.894], [5.724, 2.92, 5.72], [3.246, 1.607, 11.178], [6.613, 0.974, 10.046], [2.103, 0.671, 11.796], [0.814, 5.706, 11.862], [6.309, 6.538, 12.649], [7.448, 3.324, 9.242], [7.976, 3.732, 13.21], [1.737, 1.59, 8.313], [2.838, 9.909, 12.463], [8.158, 5.497, 6.106], [0.932, 2.723, 5.993], [3.029, 6.828, 6.312], [9.49, 4.913, 10.02], [8.488, 7.943, 11.021], [9.995, 9.21, 8.996], [9.908, 8.33, 10.328], [0.298, 2.612, 13.643], [6.322, 9.556, 6.51], [4.019, 7.942, 6.928], [8.679, 4.283, 8.784], [5.344, 5.686, 10.276], [9.561, 3.376, 12.9], [1.177, 5.092, 6.793], [6.14, 9.698, 8.128], [0.122, 8.522, 5.948], [1.08, 1.451, 12.768], [4.744, 5.787, 8.79], [5.435, 4.437, 6.175], [9.903, 0.354, 9.046], [6.649, 5.72, 11.292], [5.652, 0.36, 5.85], [0.051, 3.935, 6.571], [7.268, 4.317, 11.832], [9.838, 3.474, 7.965], [5.046, 3.128, 10.282], [8.956, 8.503, 7.984], [1.312, 0.138, 10.518], [4.98, 6.862, 13.538], [6.144, 2.358, 9.387], [4.578, 7.365, 8.365], [5.369, 8.294, 6.096], [9.338, 4.465, 5.617], [4.483, 9.736, 12.34], [8.583, 6.984, 5.706], [2.973, 9.179, 6.838], [0.427, 2.604, 10.345], [1.333, 9.26, 6.795], [5.412, 1.902, 8.012], [2.76, 4.121, 11.401], [9.041, 8.372, 6.362], [4.678, 8.407, 13.242], [1.845, 1.586, 6.693], [8.868, 7.71, 12.545], [5.596, 4.886, 7.737], [3.971, 3.007, 11.492], [6.272, 9.909, 9.806], [3.397, 1.702, 6.284], [1.812, 6.525, 14.578], [3.217, 5.222, 8.477], [0.969, 8.95, 8.351], [6.674, 5.241, 5.476], [7.466, 7.828, 23.579], [4.581, 3.103, 12.96], [0.922, 6.09, 23.952], [5.351, 6.071, 20.255], [0.934, 0.726, 19.793], [10.322, 2.637, 20.268], [3.364, 9.586, 24.0], [6.169, 9.577, 23.949], [3.683, 4.331, 22.176], [0.963, 4.342, 21.989], [7.424, 6.959, 16.361], [9.81, 0.776, 18.524], [3.365, 6.08, 23.994], [8.939, 0.832, 22.188], [7.465, 0.829, 23.576], [8.611, 9.582, 24.005], [3.944, 6.056, 18.456], [0.97, 0.833, 21.992], [7.296, 2.314, 19.361], [0.915, 2.593, 23.943], [3.688, 0.831, 22.184], [10.183, 9.481, 20.338], [6.22, 7.823, 21.991], [8.941, 7.836, 22.195], [6.193, 8.033, 19.865], [6.265, 0.607, 15.448], [4.858, 1.074, 18.136], [6.212, 4.328, 21.983], [3.359, 2.585, 23.994], [7.869, 4.961, 14.313], [8.988, 2.792, 18.417], [1.8, 1.071, 17.233], [8.38, 7.016, 14.333], [0.971, 7.847, 22.0], [5.681, 4.837, 18.008], [8.935, 4.337, 22.182], [4.803, 6.08, 22.466], [8.606, 2.582, 23.994], [10.053, 6.086, 22.479], [2.215, 4.334, 23.572], [6.317, 4.175, 19.879], [6.218, 0.824, 21.988], [10.328, 7.811, 17.971], [6.168, 6.073, 23.944], [8.985, 9.375, 18.64], [10.576, 4.267, 18.182], [9.196, 5.961, 18.477], [1.101, 7.763, 16.184], [6.164, 2.581, 23.941], [5.646, 3.516, 15.482], [5.001, 2.669, 20.384], [2.221, 7.836, 23.582], [2.216, 0.835, 23.577], [8.018, 7.487, 19.153], [4.804, 9.581, 22.471], [8.611, 6.079, 24.003], [10.048, 2.586, 22.469], [8.335, 4.55, 17.167], [0.921, 9.594, 23.963], [4.799, 2.582, 22.465], [2.816, 6.185, 20.104], [3.724, 1.754, 15.518], [2.311, 7.009, 17.66], [5.87, 0.858, 19.798], [4.962, 9.569, 20.394], [7.461, 4.33, 23.571], [3.41, 2.219, 17.597], [10.057, 9.586, 22.483], [3.689, 7.834, 22.187], [6.667, 5.0, 16.243], [7.889, 9.627, 16.903], [10.396, 6.06, 20.196], [7.701, 6.622, 10.469], [5.118, 0.504, 13.052], [5.29, 6.583, 15.096], [1.469, 3.715, 13.961], [3.122, 4.22, 18.015], [5.228, 7.682, 18.132], [6.144, 8.62, 16.128], [2.308, 2.18, 19.423], [2.2, 9.754, 19.508], [1.417, 7.816, 19.742], [2.646, 9.025, 15.756], [1.722, 0.288, 15.39], [7.296, 2.365, 13.737], [2.074, 5.353, 13.248], [3.853, 5.892, 12.924], [1.431, 4.147, 19.744], [7.315, 8.733, 14.466], [8.367, 0.597, 15.364], [10.578, 9.628, 15.879], [8.206, 4.643, 19.632], [8.298, 1.99, 16.725], [1.005, 4.569, 10.162], [5.304, 1.961, 14.442], [7.294, 9.867, 19.561], [9.959, 6.935, 15.353]]}, "run_times": ["melt and quench of 2 cells with the learned potential PET-MAD, 64 runs (169 atoms): 2,143 to 4,948 s each on 4 vCPUs (AMD EPYC, Intel Xeon).", "r²SCAN relaxation, 128 runs (169 atoms): 543 to 2,041 s each on 16 vCPUs (AMD EPYC, Intel Xeon).", "HSE06 single point, 4 runs (169 atoms): 779 to 1,603 s each on 16 vCPUs (AMD EPYC)."]}